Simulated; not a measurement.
{"formula": "Fe3Si", "space_group": "Pm-3n", "property": "magnetic ground state among collinear orders", "method": {"name": "r²SCAN", "program": "dft", "known_error": "On metals of V to Ni other than oxides and halides in our tests, it told rightly whether a magnet has a net moment or is an antiferromagnet in 82 of 96, made strong magnets' net moments 14% too large on average, and gave moments to 13 of 22 that have no magnetic order. Its competing phases and elements may have used any of our builds. Put on one zero, their energies agreed within 0.13 meV per atom in nine of ten, but about one magnetic run in fifty ended in another state."}, "notes": ["The moments are spins alone, and a site's is that within a sphere whose radius is about 0.4 of its atom's shortest bond.", "Moments that are too large can reverse the polarisation's sign, as they do in iron.", "In our tests r²SCAN made most magnetic metals' net moments too large, a few by over half. A weak moment can be several times too large, and even a large one may not be real."], "caution": "Some of these results are doubtful; see the notes after them.", "values": {"magnetic_order": "ferromagnetic", "kind_of_order_is_decided_in_this_method": true, "net_moment_μB_per_formula_unit": 7.61, "magnetisation_T": 1.91, "site_moments_μB": {"Fe": 2.64, "Si": -0.13}, "spin_polarisation_at_fermi_level_percent": -12, "list_of_orders": [{"order": "parallel spins", "energy_meV_per_magnetic_atom": 0}, {"order": "spins opposed in 1/3 of the Fe–Fe pairs at 2.26 Å and 1/3 at 2.77 Å", "energy_meV_per_magnetic_atom": 187}, {"order": "spins opposed in none of the Fe–Fe pairs at 2.26 Å and 2/3 at 2.77 Å", "energy_meV_per_magnetic_atom": 234}, {"order": "spins opposed in half of the Fe–Fe pairs at 2.26 Å and half at 2.77 Å", "energy_meV_per_magnetic_atom": 286}, {"order": "spins opposed in all of the Fe–Fe pairs at 2.26 Å and half at 2.77 Å", "energy_meV_per_magnetic_atom": 507}]}, "measured": ["Measured on Fe3Si (D03, Fm-3m): ordered moment 2.3 μB (for Fe, B site, approximate, neutron diffraction).", "Measured on Fe3Si (DO3 ordered, Fm-3m): ordered moment 1.35 μB (for Fe, polarized neutron diffraction).", "Measured on Fe3Si (Fm-3m): ordered moment 2.4 μB (for Fe).", "Measured on Fe3Si (Fm-3m): saturation magnetisation 1.24 T.", "Measured on Fe3Si (D0_3, Fm-3m): saturation moment per atom 1.27 μB (6.5 K, bulk, prepared at 800 C).", "Measured on Fe3Si (Fm-3m): saturation moment per atom 1.2 μB (saturation magnetization).", "Measured on Fe3Si (D0_3, Fm-3m): saturation moment per atom 1.15 μB (polycrystal, 300 K, MPMS magnetometry)."], "structure": {"cell": {"a": 4.529}, "sites": [["Fe", "6c", 0.25, 0, 0.5], ["Si", "2a", 0, 0, 0]], "relaxed_in": "r²SCAN", "starting_structure": "a calculated one from the Alexandria database"}, "ground_state": {"method": "r²SCAN", "program": "dft", "energy_above_hull_meV_per_atom": 0}, "notes_on_the_results": {"notes": ["By their coarse meshes of k-points, the list's energies can be several meV off.", "The polarisation is averaged over about 0.1 eV, and is negative since it favours the minority spin.", "This is the lowest state found from nine collinear starts. The list's distances and energies, per Fe, are from rougher runs with fewer k-points, on the structure relaxed from parallel spins. With the two compared states relaxed and with the full k-points, the best other state lies 175 meV per Fe higher. The list leaves out further states, from +316 up."]}}